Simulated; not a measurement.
{"what": "Decomposition of AlH3 in the gas", "formula": "AlH3", "about": "The first step by which one uncharged molecule falls into two, in the gas, which competes with atomic layer deposition. Routes of several steps, chains of radicals, reactions between molecules and those on surfaces weren't searched, and any of them can be far faster. The molecule is a precursor, a co-reactant or a possible by-product of a cycle that deposits a conductor, and may never have been made. Formulas show which atoms are joined, and no multiple bonds.", "method": {"program": "The DFT code, in Gaussian basis sets, with all electrons and scalar relativity (X2C), but for the values that are marked as in plane waves.", "search": "The learned potential OrbMol-v2 searched each species' shapes, conformers and spins. It also ranked the breaking of every bond outside a ring, and the usual eliminations, in which an atom or group moves through a ring of up to six to another that then leaves. It sought the saddles of up to six with low products. DFT followed the loss of each ligand from a metal, and what the potential found likeliest of the rest. Retro-ene steps, those that break two bonds of a ring, and most within one alkyl group weren't searched.", "structures": "The lowest few forms of each low spin, and the saddles, were relaxed in PBE0-D3(BJ), which also gave the harmonic vibrations. That used x2c-TZVPPall on C and H, and the energies' basis on other atoms.", "energies": "Single points on those structures, each with a search for lower electronic states, in x2c-TZVPPall (quadruple zeta from K on) with added diffuse functions, and with no counterpoise correction. Open shells are unrestricted, and so is a singlet where that lowers it. Each species has the spin that is lowest in ωB97M-V, which is the main method, and a saddle has the molecule's. ωB97M(2) is a double hybrid, which can fail badly for a partly filled d shell.", "CCSD(T)": "On restricted Hartree–Fock orbitals, in x2c-TZVPPall, plus MP2's change on going to x2c-QZVPPall with added diffuse functions. Hf to Hg instead have cc-pwCVTZ-PP and cc-pwCVQZ-PP, with core potentials. The valence is correlated, with any shells just under it. It isn't extrapolated to a complete basis.", "plane_waves": "Four functionals that are used on metals' surfaces are shown for comparison, and enter no rate. They are PAW single points on the same structures and spins, with 10 Å or more between periodic images, and cutoffs centred on 510 or 570 eV. RPBE has no dispersion, and optB88-vdW is close kin to rev-vdW-DF2, so their agreement shows little.", "thermal_terms": "An ideal gas of rigid rotors with unscaled harmonic vibrations, in one conformer. The entropy of modes under about 100 cm⁻¹ is damped by Grimme's formula. All the methods share these terms, and the spin–orbit shift.", "charges_and_bond_orders": "Intrinsic charges come from the DFT code's own form of intrinsic atomic orbitals, and bond orders are Wiberg–Mayer indices in similar orbitals.", "rates": "A channel with a saddle has transition-state theory's rate, with no tunnelling. One without is a rough ceiling, as no path was calculated: the equilibrium constant, times the rate at which its products would rejoin at every collision of hard spheres 5 Å across. That ceiling and kT/h cap every channel. A barrier to rejoining, a change of spin or the need to line up can make the real rate lower by powers of ten. Each is then slowed to 100 Pa of N2 by Lindemann and Hinshelwood's formula, with strong collisions and harmonic states. They're forward rates alone, and an error of 10 kJ/mol changes one 8-fold at 300 °C. The shared entropies' error can be tenfold too, and isn't in the spread."}, "check_against_measurements": "A check on 9 measured activation energies (of β-hydride elimination from alkyls of B, Al and Ga, and of the decay of SiH4, Si2H6 and GeH4) missed its marks, as only 5 gave a saddle in PBE0. With ωB97M-V added for such saddles, 9 of the same cases give one, and ωB97M-V is off by a mean of 10 kJ/mol (6.3%), and most on Si2H6, whose saddle lies under its products. Its changes between like molecules are 83% off, and too few are clear for a verdict. On 36 measured main-group bond enthalpies (nearly all to H, halogens or alkyls, and none of them to Ga or In), ωB97M-V is off by a mean of 10 kJ/mol (3.1%), and passes the marks that were set beforehand. Against 5 measured rates of silanes' and aluminium alkyls' eliminations at high pressure, the rates were off by a mean factor of 18.1 in ωB97M-V, 19.8 in PBE0-D3(BJ) and 86.0 in r²SCAN-D4. As free-energy barriers, in ωB97M-V, 8 differences between them of over 0.2 eV (0.68 on average) were 29% off, and 100% had the right sign. So ωB97M-V missed our pass mark (tenfold, with differences under 50% off and 85% right in sign). No transition metal's rate was checked, nor the slowing at low pressure.", "searched": {"starts_of_the_molecule": 20, "channels_ranked_by_the_learned_potential": 2, "saddles_sought": 1, "saddles_that_it_found": 1}, "channels": [{"reaction": "AlH3 → AlH + H2", "how": "H and H join and leave the same Al", "products_less_the_molecule": {"enthalpy_at_298_K_kJ_per_mol": {"ωB97M-V": 120.3, "PBE0-D3(BJ)": 128.7, "r²SCAN-D4": 139.4, "ωB97M(2)": 122.6, "CCSD(T)": 119.6}, "agreement": "They agree on its sign, and span 20 kJ/mol, or 16% of ωB97M-V's.", "the_same_in_plane_waves": {"rev-vdW-DF2": 112.1, "r²SCAN+rVV10": 139.1, "optB88-vdW": 113.6, "RPBE": 108.6}, "PBE0-D3(BJ)_entropy_at_298_K_and_1_bar_J_per_mol_K": 111}, "saddle": {"notes": "It's the lowest of 48 tries with the learned potential, refined in PBE0-D3(BJ). It was followed downhill to both sides in PBE0-D3(BJ).", "over_the_molecule": {"enthalpy_at_298_K_kJ_per_mol": {"ωB97M-V": 269.9, "PBE0-D3(BJ)": 251.7, "r²SCAN-D4": 245.8, "ωB97M(2)": 282.0, "CCSD(T)": 265.7}, "agreement": "They agree on its sign, and span 36 kJ/mol, or 13% of ωB97M-V's.", "the_same_in_plane_waves": {"rev-vdW-DF2": 230.6, "r²SCAN+rVV10": 245.3, "optB88-vdW": 237.0, "RPBE": 231.1}, "PBE0-D3(BJ)_entropy_at_298_K_and_1_bar_J_per_mol_K": 17}, "in_PBE0-D3(BJ)": {"imaginary_wavenumber_cm⁻¹": 1210, "breaking": [{"bond": "Al–H", "length_Å": 1.582, "PBE0_order": 0.82}, {"bond": "Al–H", "length_Å": 1.779, "PBE0_order": 0.85}], "forming": [{"bond": "H–H", "length_Å": 1.46, "PBE0_order": 0.13}], "atoms_Å": "Al 0.000 0.000 0.000; H -0.656 1.227 0.737; H 1.509 -0.425 -0.215; H 1.481 0.816 0.554"}}, "forward_rate_at_300_°C": {"log10_per_s_in_100_Pa_of_N2": {"ωB97M-V": -13.6, "PBE0-D3(BJ)": -12.1, "r²SCAN-D4": -11.6, "ωB97M(2)": -14.7, "CCSD(T)": -13.3}, "in_ωB97M-V": {"at_high_pressure": {"log10_per_s": -10.6, "Arrhenius_energy_kJ_per_mol": 274, "log10_of_the_prefactor_per_s": 14.4}, "log10_of_the_share_of_10_Pa_of_this_reactant_that_this_step_alone_would_split_at_equilibrium": -0.6}}}, {"reaction": "AlH3 → AlH2 + H", "how": "a ligand leaves the metal", "products_less_the_molecule": {"enthalpy_at_298_K_kJ_per_mol": {"ωB97M-V": 359.7, "PBE0-D3(BJ)": 333.3, "r²SCAN-D4": 337.1, "ωB97M(2)": 356.1, "CCSD(T)": 354.6}, "agreement": "They agree on its sign, and span 26 kJ/mol, or 7% of ωB97M-V's.", "the_same_in_plane_waves": {"rev-vdW-DF2": 344.3, "r²SCAN+rVV10": 336.3, "optB88-vdW": 344.9, "RPBE": 324.2}, "PBE0-D3(BJ)_entropy_at_298_K_and_1_bar_J_per_mol_K": 121}, "ceiling_on_the_forward_rate_at_300_°C": {"log10_per_s_in_100_Pa_of_N2": {"ωB97M-V": -20.8, "PBE0-D3(BJ)": -18.6, "r²SCAN-D4": -18.9, "ωB97M(2)": -20.5, "CCSD(T)": -20.4}, "in_ωB97M-V": {"at_high_pressure": {"log10_per_s": -15.8, "Arrhenius_energy_kJ_per_mol": 360, "log10_of_the_prefactor_per_s": 17.0}, "log10_of_the_share_of_10_Pa_of_this_reactant_that_this_step_alone_would_split_at_equilibrium": -11.2}}}], "these_channels_together": {"conditions": "10 Pa of the vapour in 100 Pa of N2. In ωB97M-V at 300 °C the fastest is AlH3 → AlH + H2, which has the rate of its saddle. It's for single molecules, with no oligomer counted.", "fastest_of_them_at_300_°C": "the same in every method", "log10_of_the_forward_rate_per_s": {"100 °C": {"ωB97M-V": -26.8, "PBE0-D3(BJ)": -24.3, "r²SCAN-D4": -23.6, "ωB97M(2)": -28.4, "CCSD(T)": -26.2}, "200 °C": {"ωB97M-V": -18.8, "PBE0-D3(BJ)": -16.9, "r²SCAN-D4": -16.3, "ωB97M(2)": -20.1, "CCSD(T)": -18.4}, "300 °C": {"ωB97M-V": -13.6, "PBE0-D3(BJ)": -12.1, "r²SCAN-D4": -11.6, "ωB97M(2)": -14.7, "CCSD(T)": -13.3}, "400 °C": {"ωB97M-V": -10.0, "PBE0-D3(BJ)": -8.8, "r²SCAN-D4": -8.4, "ωB97M(2)": -10.9, "CCSD(T)": -9.7}}, "spread_across_methods_in_powers_of_ten": {"100 °C": 4.8, "200 °C": 3.7, "300 °C": 3.0, "400 °C": 2.5}, "°C_at_which_the_forward_rate_reaches_0.01_per_s": {"ωB97M-V": "over 800", "PBE0-D3(BJ)": 775, "r²SCAN-D4": 755, "ωB97M(2)": "over 800", "CCSD(T)": "over 800"}, "°C_at_which_AlH3 → AlH + H2_alone_would_split_1%_of_10_Pa_of_its_reactant_at_equilibrium": {"ωB97M-V": 180, "PBE0-D3(BJ)": 210, "r²SCAN-D4": 250, "ωB97M(2)": 190, "CCSD(T)": 180}}, "species": [{"species": "AlH3", "spin_in_ωB97M-V": "singlet", "in_PBE0-D3(BJ)": {"ligands": [{"ligand": "H", "count": 3, "distances_Å": {"Al–H": [1.584]}, "summed_bond_order": 0.93, "intrinsic_charge_e": -0.23}], "centre's_charge_e": {"intrinsic": 0.7, "Bader": 2.22}, "dipole_moment_D": 0.0, "highest_filled_level_eV": -8.57, "orbital_gap_eV": 6.8, "zero_point_energy_kJ_per_mol": 48.1, "entropy_at_298_K_J_per_mol_K": 208, "atoms_Å": "Al 0.000 0.000 0.000; H -1.495 0.428 0.302; H 0.304 -1.413 -0.650; H 1.192 0.985 0.348"}}, {"species": "AlH2", "spin_in_ωB97M-V": "doublet", "in_PBE0-D3(BJ)": {"ligands": [{"ligand": "H", "count": 2, "distances_Å": {"Al–H": [1.601]}, "summed_bond_order": 0.94, "intrinsic_charge_e": -0.22}], "centre's_charge_e": {"intrinsic": 0.43, "Bader": 1.45}, "atoms_Å": "Al 0.000 0.000 0.000; H 0.896 1.289 0.314; H -1.083 0.102 -1.176"}}, {"species": "H", "spin_in_ωB97M-V": "doublet"}, {"species": "AlH", "spin_in_ωB97M-V": "singlet", "in_PBE0-D3(BJ)": {"ligands": [{"ligand": "H", "count": 1, "distances_Å": {"Al–H": [1.665]}, "summed_bond_order": 0.94, "intrinsic_charge_e": -0.26}], "centre's_charge_e": {"intrinsic": 0.26, "Bader": 0.78}, "atoms_Å": "Al 0.000 0.000 0.000; H 0.126 -0.850 1.426"}}, {"species": "H2", "spin_in_ωB97M-V": "singlet", "in_PBE0-D3(BJ)": {"bond_lengths_Å": {"H–H": [0.74]}, "atoms_Å": "H 0.000 0.000 0.000; H -0.017 0.678 -0.309"}}], "relaxed_again_in_plane_waves": {"method": "From the same search, relaxed in rev-vdW-DF2 with the spin held, and with vibrations by finite differences. Its entropy is harmonic, at 1 bar, with softer modes raised to 50 cm⁻¹.", "species": [{"species": "AlH3", "in_rev-vdW-DF2": {"spin": "singlet", "entropy_at_298_K_J_per_mol_K": 208, "wavenumbers_cm⁻¹_(imaginary_as_negative)": "681 774 774 1877 1890 1891"}}]}, "run_times": ["search over shapes, conformers and spins, with the learned potential OrbMol-v2, 4 runs (2 to 4 atoms): 10 to 13 s each on 4 vCPUs (AMD EPYC, Intel Xeon).", "rev-vdW-DF2 relaxations and vibrations in plane waves, in the DFT code (4 atoms): 163 s on 8 vCPUs (AMD EPYC).", "single points in four functionals in plane waves, in the DFT code, 7 runs (1 to 4 atoms): 44 to 136 s each on 8 vCPUs (AMD EPYC).", "PBE0-D3(BJ) relaxations and vibrations, in the DFT code, 5 runs (1 to 4 atoms): 3 to 37 s each on 4 vCPUs (AMD EPYC).", "single points in four functionals, with PBE0's charges and bond orders, in the DFT code, 6 runs (1 to 4 atoms): 4 to 17 s each on 4 vCPUs (AMD EPYC).", "survey of the ways to fall apart, with the learned potential OrbMol-v2 (4 atoms): 23 s on 4 vCPUs (Intel Xeon).", "CCSD(T) in a triple-zeta basis, and MP2 in a quadruple-zeta one, in the DFT code, 6 runs (1 to 4 atoms): 2 to 8 s each on 4 vCPUs (AMD EPYC).", "search for a saddle point, with the learned potential OrbMol-v2 (4 atoms): 106 s on 4 vCPUs (AMD EPYC).", "PBE0-D3(BJ) saddle search and vibrations, in the DFT code (4 atoms): 30 s on 4 vCPUs (AMD EPYC)."]}